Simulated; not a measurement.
{"film": "hydrogenated amorphous silicon carbonitride (SiCN:H) with 39% H", "guest": "Sn", "charge": "0", "method": "Plane-wave PAW DFT in our DFT code, at Γ, in fixed periodic cells with one added atom of the guest. Many starts were proposed by a learned potential, and r²SCAN found every structure here, with a cutoff of 330 eV, coarse grids and a held total spin. Energies are single points at those structures, with a free spin and the program's search for lower electronic states, in r²SCAN, r²SCAN+rVV10 and PBEsol at 570 eV, and in HSE06 and DD-PBE0 at 510 eV. (The cutoffs are smooth, and the program's warnings quote their upper ends, 10% higher.) Another method may prefer another site, spin or path than r²SCAN's. DD-PBE0 is PBE0 with 1/ε∞ of exact exchange, here 0.3. A full shell with a wide gap was tested for a magnetic state only in r²SCAN. There is no spin–orbit coupling, and no thermal or zero-point term. A cell's highest filled and lowest empty Kohn–Sham levels are given where they lie at the guest, shifted for its images, which can put them outside the gap.", "cells": "The film is modelled by 5 periodic cells, with no surface, which were chosen from 12 for a low energy and a wide gap. Each was built from chosen groups, with no dangling bond, by Wooten, Winer and Weaire's bond switching on our own rough springs, at a chosen 1.9 g/cm³, so its chemistry is assumed, and a deposited film has more defects. The learned potential PET-MAD-S 1.6 then relaxed each, with or without a brief anneal, and kept whichever of 50 or more local disturbances lowered it, and r²SCAN+rVV10 relaxed it to zero stress. This record uses 4 of them.", "check_against_measurements": "This film and charge haven't been checked. In the method's main check, which it missed, singly charged ions' barriers in SiO₂ and As₂Se₃ were about a quarter too low. Six looser comparisons were from 56% too low to 31% too high, and four disputed or doubtful measurements were missed by factors of 2 to 9.", "known_errors": "Cells' barriers scatter by a median 21% of their mean. A missed chain leaves a barrier too high, and a missed site too low. Searched twice as hard from another seed, 11 barriers under 2.8 eV moved by a mean of 7% (37% at worst). Higher ones are usually too high: 11 moved by a mean of 12% (39% at worst), mostly downwards. The RPA, at r²SCAN's structures, differed from 113 full shells' barriers by a mean of 4%, and VASP's r²SCAN from 14 barriers by 1%. In cells four times as large, 9 barriers at charge +1 moved by a mean of 1.4%, and 3 other saddles weren't found again. Real films have rarer and deeper traps, and other defects, than a few small cells do.", "film_alone": {"atoms_in_a_cell": {"Si": 36, "N": 22, "C": 28, "H": 54}, "density_g_per_cm3": 1.89, "r²SCAN_permittivity_at_Γ_as_a_median_of_three_cells": {"static": 4.92, "optical": 3.31}, "gap_at_Γ_eV": {"r²SCAN": 4.04, "r²SCAN+rVV10": 3.95, "PBEsol": 3.52, "HSE06": 4.76, "DD-PBE0": 5.89}}, "definitions": "A cell's barrier is the highest top on the lowest chain of hops found that takes the guest from its lowest site to a site at least 10 Å away, and counts from the lowest site. The search, in r²SCAN, pulled the guest from the low sites in many directions, ran elastic bands between some of them, converged the saddles that mattered, and relaxed to both sides of each. The other methods were run only at the first site and r²SCAN's one or two highest tops, so they can miss their own highest. It's that atom's own barrier, with no field and no other defect. The charge is the whole cell's, and the barrier has no correction for its images. The film's strain energy is that of its atoms as they stand, with the guest taken away, over the untouched film. Its lasting change compares the last site with the first, each emptied and relaxed. Two of the film's atoms count as bonded up to 0.33 Å over their covalent radii's sum, unless both are Si, Ge, B or P and they share two or more N, O or C neighbours. A bond is listed as broken or made only if their distance also changes by over 0.5 Å, and a metal's contacts with metals, Si or Ge aren't listed.", "this_charge's_mean_energy_over_the_stablest_at_mid-gap_eV": {"r²SCAN": 0.0, "HSE06": 0.0}, "mean_barrier_eV": {"r²SCAN": 2.68, "r²SCAN+rVV10": 2.66, "PBEsol": 2.48, "HSE06": 2.78, "DD-PBE0": 2.85}, "methods_spread_percent_of_r²SCAN's": 14, "methods_agree_on_the_cells'_order": false, "rates": {"about": "log₁₀ of the rate a second of such a move, from each method's mean barrier, with an assumed prefactor of 10¹³ a second, no field, and the film and the charge unchanged. An error of 0.2 eV is 1.5 powers of ten at 400 °C.", "100 °C": {"r²SCAN": -23.2, "r²SCAN+rVV10": -22.9, "PBEsol": -20.5, "HSE06": -24.5, "DD-PBE0": -25.5, "r²SCAN's_slowest_and_fastest_cells": [-31.5, -18.2]}, "400 °C": {"r²SCAN": -7.1, "r²SCAN+rVV10": -6.9, "PBEsol": -5.6, "HSE06": -7.8, "DD-PBE0": -8.3, "r²SCAN's_slowest_and_fastest_cells": [-11.7, -4.3]}}, "by_cell": {"cell 1": {"search": "8 paths that a learned potential proposed, 142 pulls (8 of them drawing together atoms of the film that had lost a bond) and 11 bands met 115 sites and 27 converged saddles, in 10,189 force calls, of which the last 4,251 gained little or nothing.", "barrier_eV": {"r²SCAN": 2.31, "r²SCAN+rVV10": 2.32, "PBEsol": 2.03, "HSE06": 2.32, "DD-PBE0": 2.41}, "r²SCAN": {"lowest_site": {"film's_bonds_changed": {"broken": {"N–H": 1}}, "neighbours_Å": "H 1.77, N 2.12, N 2.43", "guest's_Bader_charge_e": 1.07, "cell's_moment_μB": 0, "highest_filled_level": {"over_the_film's_valence_edge_eV": 0.17, "share_on_the_guest": 0.32}, "film's_strain_energy_eV": 5.04, "atoms_within_3.6_Å_of_the_guest_xyz": "H 0.32 -0.68 1.61; N -0.82 -1.81 -0.74; N 2.19 -1.03 -0.26; H 2.80 -0.22 -0.10; H -2.13 0.49 2.01; H -0.96 2.58 -1.15; H 1.12 2.70 0.88; H -2.19 -1.28 1.91; N 1.58 -0.17 -2.83; H -1.07 1.00 -2.95; Si 0.06 -3.26 -0.56; Si -1.80 -1.82 -2.15; Si 2.26 -1.55 -1.96; C -2.20 -0.43 2.59; Si 2.44 -2.26 0.99; H -2.59 -0.59 -2.29"}, "highest_top": {"distance_from_the_lowest_site_Å": 1.8, "film's_bonds_changed_since_then": "none", "neighbours_Å": "H 2.02, H 2.18, N 2.41", "guest's_Bader_charge_e": 0.59, "cell's_moment_μB": 0, "highest_filled_level": {"over_the_film's_valence_edge_eV": 1.36, "share_on_the_guest": 0.3}, "lowest_empty_level": {"over_the_film's_valence_edge_eV": 2.96, "share_on_the_guest": 0.38}, "film's_strain_energy_eV": 3.1, "atoms_within_3.6_Å_of_the_guest_xyz": "H -1.56 -1.15 -0.54; H 0.34 -1.48 1.57; H -0.61 2.22 0.53; N 1.19 -1.96 -0.76; H 2.16 -1.64 -0.72; Si 0.73 -2.72 0.76; N -0.07 -0.70 -3.10; H 0.40 2.54 -2.06; Si 0.68 -2.19 -2.44; H 2.04 1.91 -1.92; H -3.16 -1.10 1.01; N -2.43 -2.27 -1.08; Si -1.87 3.01 0.61"}, "hops": [{"top_eV": 2.07, "neighbours_at_the_top_Å": "H 1.75, N 2.30, N 2.70", "next_site_eV": 1.78, "neighbours_there_Å": "H 1.75, H 2.14, H 2.30, N 2.43", "guest_moves_Å": 2.4, "film's_largest_move_Å": 1.6, "lesser_sites_passed": 1}, {"top_eV": 2.31, "neighbours_at_the_top_Å": "H 2.02, H 2.18, N 2.41", "next_site_eV": 0.78, "neighbours_there_Å": "H 1.78, N 2.47, Si 2.55", "guest_moves_Å": 0.3, "film's_largest_move_Å": 2.7, "lesser_sites_passed": 1}, {"top_eV": 1.34, "neighbours_at_the_top_Å": "H 1.75, Si 2.61", "next_site_eV": 0.8, "neighbours_there_Å": "H 1.77, N 2.54, Si 2.58", "guest_moves_Å": 1.7, "film's_largest_move_Å": 2.5}, {"top_eV": 1.24, "top_is": "the highest point of a pull or a band, as no saddle converged", "neighbours_at_the_top_Å": "N 2.53", "next_site_eV": 0.7, "neighbours_there_Å": "H 1.78, Si 2.66", "guest_moves_Å": 2.4, "film's_largest_move_Å": 2.3, "lesser_sites_passed": 2}, {"top_eV": 1.37, "neighbours_at_the_top_Å": "none (the nearest is H at 2.50)", "next_site_eV": 1.67, "neighbours_there_Å": "H 2.10, H 2.11", "guest_moves_Å": 5.9, "film's_largest_move_Å": 2.0, "lesser_sites_passed": 2}, {"top_eV": 1.25, "neighbours_at_the_top_Å": "H 2.00", "next_site_eV": 1.01, "neighbours_there_Å": "H 1.77, H 2.16, Si 2.65", "guest_moves_Å": 2.1, "film's_largest_move_Å": 1.9}], "film's_bonds_changed_at_the_end": {"broken": {"Si–H": 1}, "made": {"N–H": 1}}, "lasting_change_in_the_film_eV": 0.0}}, "cell 2": {"search": "11 paths that a learned potential proposed, 255 pulls (22 of them drawing together atoms of the film that had lost a bond) and 20 bands met 144 sites and 48 converged saddles, in 16,562 force calls, of which the last 4,012 gained little or nothing.", "barrier_eV": {"r²SCAN": 2.46, "r²SCAN+rVV10": 2.42, "PBEsol": 2.43, "HSE06": 2.7, "DD-PBE0": 2.74}, "r²SCAN": {"lowest_site": {"film's_bonds_changed": {"broken": {"Si–H": 1, "Si–C": 1}, "made": {"C–H": 1}}, "neighbours_Å": "N 2.44, Si 2.61, Si 2.75", "guest's_Bader_charge_e": 0.37, "cell's_moment_μB": 0, "highest_filled_level": {"over_the_film's_valence_edge_eV": 0.73, "share_on_the_guest": 0.35}, "lowest_empty_level": {"over_the_film's_valence_edge_eV": 3.6, "share_on_the_guest": 0.37}, "film's_strain_energy_eV": 3.12, "atoms_within_3.6_Å_of_the_guest_xyz": "N 0.21 -2.41 0.27; Si 0.93 -0.69 -2.33; Si 2.72 -0.14 -0.40; H 1.49 1.69 -2.17; H -1.70 0.53 2.68; H 1.58 -0.67 2.75; C 2.47 -1.59 -1.60; Si 0.23 -2.67 2.10; Si 1.76 -2.95 -0.56; Si -1.19 -3.23 -0.57; N -1.31 -2.05 2.50; C 1.51 0.97 -2.99"}, "highest_top": {"distance_from_the_lowest_site_Å": 0.4, "film's_bonds_changed_since_then": {"broken": {"C–H": 1}, "made": {"Si–H": 1}}, "neighbours_Å": "N 2.42, Si 2.63", "guest's_Bader_charge_e": 0.32, "cell's_moment_μB": 0.0, "guest's_Hirshfeld_moment_μB": 0.51, "highest_filled_level": {"over_the_film's_valence_edge_eV": 1.3, "share_on_the_guest": 0.48}, "lowest_empty_level": {"over_the_film's_valence_edge_eV": 2.92, "share_on_the_guest": 0.52}, "film's_strain_energy_eV": 4.11, "atoms_within_3.6_Å_of_the_guest_xyz": "N 0.56 -2.33 0.38; Si 1.35 -0.60 -2.18; H -1.39 0.62 2.84; H 1.87 1.77 -2.02; Si -0.83 -3.19 -0.44; H 1.92 -0.56 2.77; N -0.95 -1.97 2.63; H 3.19 1.13 -0.60; Si 0.59 -2.58 2.22; N -2.35 -2.63 0.11; C 2.88 -1.51 -1.48; Si 2.13 -2.85 -0.42; C 1.89 1.06 -2.85"}, "hops": [{"top_eV": 2.46, "neighbours_at_the_top_Å": "N 2.42, Si 2.63", "next_site_eV": 0.33, "neighbours_there_Å": "C 2.21, N 2.46, Si 2.61", "guest_moves_Å": 0.1, "film's_largest_move_Å": 2.0}, {"top_eV": 2.3, "neighbours_at_the_top_Å": "H 2.14", "next_site_eV": 0.81, "neighbours_there_Å": "H 1.77, H 2.15, Si 2.68", "guest_moves_Å": 3.4, "film's_largest_move_Å": 3.1, "lesser_sites_passed": 4}, {"top_eV": 2.26, "neighbours_at_the_top_Å": "H 1.77, H 2.16, Si 2.63", "next_site_eV": 1.31, "neighbours_there_Å": "H 1.77, H 2.15", "guest_moves_Å": 4.2, "film's_largest_move_Å": 5.5}, {"top_eV": 2.13, "neighbours_at_the_top_Å": "H 1.93, H 1.95", "next_site_eV": 0.74, "neighbours_there_Å": "H 1.78, Si 2.69", "guest_moves_Å": 0.6, "film's_largest_move_Å": 3.7}, {"top_eV": 1.9, "neighbours_at_the_top_Å": "H 2.14, H 2.23", "next_site_eV": 0.88, "neighbours_there_Å": "H 1.78, Si 2.60", "guest_moves_Å": 2.2, "film's_largest_move_Å": 2.5}, {"top_eV": 1.99, "neighbours_at_the_top_Å": "none (the nearest is H at 2.52)", "next_site_eV": 1.92, "neighbours_there_Å": "N 2.42", "guest_moves_Å": 6.0, "film's_largest_move_Å": 2.5, "lesser_sites_passed": 2}], "film's_bonds_changed_at_the_end": {"broken": {"C–H": 1}, "made": {"Si–H": 1, "Si–C": 1}}, "lasting_change_in_the_film_eV": -2.84}}, "cell 3": {"search": "16 paths that a learned potential proposed, 151 pulls (9 of them drawing together atoms of the film that had lost a bond) and 11 bands met 113 sites and 48 converged saddles, in 10,290 force calls, of which the last 3,820 gained little or nothing.", "barrier_eV": {"r²SCAN": 2.67, "r²SCAN+rVV10": 2.65, "PBEsol": 2.35, "HSE06": 2.69, "DD-PBE0": 2.78}, "r²SCAN": {"lowest_site": {"film's_bonds_changed": {"broken": {"N–H": 1}}, "neighbours_Å": "H 1.79, N 2.10", "guest's_Bader_charge_e": 1.06, "cell's_moment_μB": 0, "lowest_empty_level": {"over_the_film's_valence_edge_eV": 2.71, "share_on_the_guest": 0.47}, "film's_strain_energy_eV": 4.95, "atoms_within_3.6_Å_of_the_guest_xyz": "H -0.27 1.61 0.73; N 0.31 -0.81 1.92; H -2.37 -0.16 1.01; H 0.15 -2.94 0.52; H 0.48 2.09 -2.19; H 1.32 2.69 -0.76; Si 0.27 -2.52 1.95; H 2.86 1.35 0.76; H -2.45 -1.11 -1.93; H 1.08 2.22 2.36; Si 0.38 0.06 3.41; C 0.79 2.99 -1.65; N 3.10 -1.18 -1.20; C -3.45 -0.18 0.83"}, "highest_top": {"distance_from_the_lowest_site_Å": 1.6, "film's_bonds_changed_since_then": "none", "neighbours_Å": "H 2.02, H 2.28", "guest's_Bader_charge_e": 0.67, "cell's_moment_μB": 0, "highest_filled_level": {"over_the_film's_valence_edge_eV": 1.26, "share_on_the_guest": 0.31}, "lowest_empty_level": {"over_the_film's_valence_edge_eV": 2.53, "share_on_the_guest": 0.47}, "film's_strain_energy_eV": 3.34, "atoms_within_3.6_Å_of_the_guest_xyz": "H 0.43 -0.43 1.92; H 1.21 1.69 -0.93; H -1.84 -1.77 -0.44; N -2.57 1.41 0.20; C 1.50 2.52 -0.25; H 2.03 2.14 0.60; H -1.74 -0.82 2.37; H 0.59 3.06 0.04; C -2.83 -1.40 -0.77; H -2.39 1.94 1.05; H -2.62 -0.89 -1.71; H 0.95 -2.96 -1.39; Si -3.36 -0.13 0.55; N 0.90 -1.22 3.25"}, "hops": [{"top_eV": 2.06, "neighbours_at_the_top_Å": "H 1.75, H 2.29, N 2.37", "next_site_eV": 1.77, "neighbours_there_Å": "H 1.76, N 2.34", "guest_moves_Å": 3.1, "film's_largest_move_Å": 2.3}, {"top_eV": 2.67, "neighbours_at_the_top_Å": "H 2.02, H 2.28", "next_site_eV": 1.37, "neighbours_there_Å": "N 2.48", "guest_moves_Å": 0.3, "film's_largest_move_Å": 2.5}, {"top_eV": 1.66, "neighbours_at_the_top_Å": "Si 3.07", "next_site_eV": 0.03, "neighbours_there_Å": "H 2.20, C 2.26, Si 2.60", "guest_moves_Å": 3.0, "film's_largest_move_Å": 1.8, "lesser_sites_passed": 1}, {"top_eV": 2.22, "neighbours_at_the_top_Å": "H 2.18, Si 2.65", "next_site_eV": 0.54, "neighbours_there_Å": "C 2.23, Si 2.59", "guest_moves_Å": 2.7, "film's_largest_move_Å": 1.7}, {"top_eV": 2.33, "neighbours_at_the_top_Å": "H 2.22, H 2.25", "next_site_eV": 0.81, "neighbours_there_Å": "H 1.76, N 2.57, Si 2.61", "guest_moves_Å": 3.2, "film's_largest_move_Å": 2.3, "lesser_sites_passed": 2}], "film's_bonds_changed_at_the_end": {"broken": {"Si–H": 1}, "made": {"N–H": 1}}, "lasting_change_in_the_film_eV": 0.0}}, "cell 4": {"search": "10 paths that a learned potential proposed, 124 pulls and 6 bands met 115 sites and 40 converged saddles, in 9,658 force calls, of which the last 4,659 gained little or nothing.", "barrier_eV": {"r²SCAN": 3.29, "r²SCAN+rVV10": 3.26, "PBEsol": 3.13, "HSE06": 3.42, "DD-PBE0": 3.49}, "r²SCAN": {"lowest_site": {"film's_bonds_changed": {"broken": {"Si–C": 1}}, "neighbours_Å": "C 2.35, Si 2.56", "guest's_Bader_charge_e": 0.64, "cell's_moment_μB": 0, "highest_filled_level": {"over_the_film's_valence_edge_eV": 0.55, "share_on_the_guest": 0.32}, "film's_strain_energy_eV": 1.55, "atoms_within_3.6_Å_of_the_guest_xyz": "C 1.66 1.10 -1.24; H 1.27 -0.93 1.81; Si -0.87 2.29 0.76; H -2.13 1.19 -1.12; C 2.26 -0.47 1.66; H 0.96 -2.58 -0.85; Si 2.88 0.24 -0.13; C -2.46 1.61 -0.16; H 0.27 -2.25 -2.41; H -0.59 0.73 -3.33; C 1.12 -2.72 -1.92; Si 1.56 2.98 -1.07"}, "highest_top": {"distance_from_the_lowest_site_Å": 3.2, "film's_bonds_changed_since_then": {"made": {"Si–C": 1}}, "neighbours_Å": "H 1.99, H 2.13, H 2.21", "guest's_Bader_charge_e": 0.18, "cell's_moment_μB": 2.0, "guest's_Hirshfeld_moment_μB": 1.21, "highest_filled_level": {"over_the_film's_valence_edge_eV": 2.06, "share_on_the_guest": 0.4}, "lowest_empty_level": {"over_the_film's_valence_edge_eV": 2.92, "share_on_the_guest": 0.34}, "film's_strain_energy_eV": 0.46, "atoms_within_3.6_Å_of_the_guest_xyz": "H -1.48 -0.93 0.96; H -0.55 1.70 1.16; H 1.20 1.54 -1.03; H 2.14 -1.63 0.48; H -1.54 -1.37 -1.81; H -2.74 0.82 0.87; C -0.42 2.00 2.27; C 2.12 1.99 -1.44; Si -1.88 -1.85 2.10; N -1.99 -0.91 -2.59"}, "hops": [{"top_eV": 1.64, "neighbours_at_the_top_Å": "H 1.92, N 2.59", "next_site_eV": 1.19, "neighbours_there_Å": "H 1.79, N 2.53, Si 2.62", "guest_moves_Å": 3.1, "film's_largest_move_Å": 1.3, "lesser_sites_passed": 1}, {"top_eV": 3.07, "neighbours_at_the_top_Å": "H 2.21, Si 3.02", "next_site_eV": 1.47, "neighbours_there_Å": "H 1.77, N 2.53, Si 2.62", "guest_moves_Å": 6.8, "film's_largest_move_Å": 2.5, "lesser_sites_passed": 1}, {"top_eV": 3.29, "neighbours_at_the_top_Å": "H 1.99, H 2.13, H 2.21", "next_site_eV": 2.67, "neighbours_there_Å": "N 2.41", "guest_moves_Å": 1.2, "film's_largest_move_Å": 2.4}, {"top_eV": 2.72, "neighbours_at_the_top_Å": "H 2.28", "next_site_eV": 1.19, "neighbours_there_Å": "H 1.79, N 2.53, Si 2.62", "guest_moves_Å": 6.2, "film's_largest_move_Å": 2.5, "lesser_sites_passed": 3}, {"top_eV": 1.64, "neighbours_at_the_top_Å": "H 1.92, N 2.59", "next_site_eV": 1.31, "neighbours_there_Å": "N 2.48, Si 2.53, Si 2.71", "guest_moves_Å": 0.7, "film's_largest_move_Å": 1.5}, {"top_eV": 1.54, "neighbours_at_the_top_Å": "H 2.20, Si 2.55", "next_site_eV": 0.0, "neighbours_there_Å": "C 2.35, Si 2.56", "guest_moves_Å": 2.6, "film's_largest_move_Å": 0.6}], "film's_bonds_changed_at_the_end": "none", "lasting_change_in_the_film_eV": 0.0}}}, "doubts": ["Some of these results are doubtful; see the notes after them."], "notes_on_the_results": {"doubts": ["In the single step over the highest top in cell 1, one of the film's atoms moves 1.8 Å, and the guest only 0.4 Å. That may be what frees the guest, or a lower chain may avoid it.", "At the highest top in cell 2, the state in r²SCAN, r²SCAN+rVV10, HSE06 and DD-PBE0 has opposite spins on different atoms, but the structure was found without spin.", "In the single step over the highest top in cell 2, one of the film's atoms moves 2.0 Å, and the guest only 0.1 Å. That may be what frees the guest, or a lower chain may avoid it.", "In cell 3 the guest leaves the film damaged, so a lower way probably exists, which may be a collective one.", "In the single step over the highest top in cell 3, one of the film's atoms moves 2.5 Å, and the guest only 0.3 Å. That may be what frees the guest, or a lower chain may avoid it.", "At the highest top in cell 4, the state in r²SCAN, r²SCAN+rVV10, PBEsol, HSE06 and DD-PBE0 has a moment of about 2 μB, but the structure was found with 0."]}, "run_times": ["further relaxations at one charge, in r²SCAN at the searches' cutoff, in our DFT code, 4 runs (141 atoms): 1,419 to 2,145 s each on 8 vCPUs (AMD EPYC).", "a stretch of the search for hops, in r²SCAN at the searches' cutoff, in our DFT code, 12 runs (141 atoms): 5 to 7,849 s each on 8 vCPUs (AMD EPYC, Intel Xeon).", "searches for saddles and their ends with a learned potential, and not DFT, 8 runs (141 atoms): 198 to 447 s each on one shared H100.", "saddles from proposed paths, in r²SCAN at the searches' cutoff, in our DFT code, 4 runs (141 atoms): 5,013 to 9,348 s each on 8 vCPUs (AMD EPYC).", "bands that could complete a lower chain, in r²SCAN at the searches' cutoff, in our DFT code, 2 runs (141 atoms): 42 to 63 s each on one H100.", "single points in r²SCAN, with the search for lower states, in our DFT code, 15 runs (140 to 141 atoms): 35 to 1,340 s each on 8 vCPUs (AMD EPYC, Intel Xeon).", "single points in r²SCAN, then r²SCAN+rVV10, then PBEsol, with the search for lower states, in our DFT code, 9 runs (141 atoms): 73 to 840 s each on 8 vCPUs (AMD EPYC, Intel Xeon).", "single points in HSE06, then DD-PBE0, with the search for lower states, in our DFT code, 6 runs (141 atoms): 24 to 37 s each on one H200.", "relaxations of the film with the guest taken out, in r²SCAN at the searches' cutoff, in our DFT code, 4 runs (140 atoms): 212 to 511 s each on 4 vCPUs (AMD EPYC, Intel Xeon).", "a stretch of the search for hops, in r²SCAN at the searches' cutoff, in our DFT code, 2 runs (141 atoms): 4,296 to 7,338 s each on 16 vCPUs (Intel Xeon).", "single points in HSE06, then DD-PBE0, with the search for lower states, in our DFT code, 3 runs (141 atoms): 25 to 67 s each on one H100."]}